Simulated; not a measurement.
{"material": "amorphous SiO₂/largely crystalline HfO₂ with an oxide layer of 75% Al and 25% P", "family": "dipole layers between amorphous silica and largely crystalline hafnia", "design": {"dopant": "Al", "codopant": "P", "share": 25}, "added_cations_1e14_per_cm2": {"Al": 5.44, "P": 1.81}, "method": "Learned potentials made this structure. NEP89 quenched the two films, and PET-MAD relaxed them, and then, with every mass set to 25 u, melted the middle of the stack at 5000 K, held it at 3200 K for 4.5 ps, cooled it to 1400 K in 9 ps and then to 100 K, and relaxed it. r²SCAN at 500 eV (PAW, Γ point, dipole correction) then relaxed it for up to 12 steps, towards 0.12 eV/Å. Atoms tagged 0 stayed where the potentials put them, and those tagged 2 moved as one body. The undoped stacks' and crystalline oxides' values were calculated beforehand in the DFT code, with the same PAW files. A threshold shift is the vacuum step of a blank, which is the same stack with a layer of HfO₂, less this stack's. In trials with P alone, no chain of bonds joined the silica to the hafnia in 3 of 16 cells. The shift of such a cell is that of two separate faces with the oxide between them, and not of a bonded gate stack.", "check_against_measurements": "This method missed its check: for six elements, differences between mean shifts were 0.32 V off, where 0.25 was allowed and predicting no change gives 0.44. That supports a large change's direction, and not its size. The other quantities are unchecked. Measured with Al alone, in other stacks: +40 mV for each 10¹⁴/cm² (Suarez-Segovia et al., IEEE Electron Device Letters), and +0.12 V for 0.56 nm of its oxide (Zheng et al., IEEE Transactions on Electron Devices, 2022). No measured shift was compared for P.", "limits": "There is no silicon channel, gate metal or fixed charge, and the layer was put at the interface by hand. The potentials have no explicit long-range electrostatics. PET-MAD's energies favour large dipoles more than r²SCAN's do, so it probably exaggerates differences between layers. The slab's free faces can set its gap. The melt's height is fixed by an assumed volume for each oxide, which the added thickness mostly repeats.", "note": "This is one small glass. Its step scatters from glass to glass by 0.6 to 1.2 V, depending on the layer, so only the mean of many is a prediction. A state's shares are as the DFT code divides it among the atoms, and another division would give other shares.", "zero_of_the_shifts": "The blank only adds HfO₂ to HfO₂, which should shift nothing, yet its vacuum step lies 0.26 ± 0.05 V from that of the stack with no layer, for an unknown cause. So the zero of these shifts is unsure by about that much, and those from the blank were mostly more negative than the measured ones.", "threshold_shift_of_all_cells_V": {"mean": 0.041, "standard_error": 0.094, "cells": 127, "mean_from_the_stack_with_no_layer": 0.302}, "r2SCAN": {"vacuum_step_hafnia_less_silica_eV": -2.085, "slab_gap_eV": 3.837, "highest_filled_state_shares": {"Si": 0.03, "O": 0.95, "Hf": 0.0, "Al": 0.01, "P": 0.0}, "lowest_empty_state_shares": {"Si": 0.0, "O": 0.41, "Hf": 0.59, "Al": 0.0, "P": 0.0}, "threshold_shift_V": 0.22, "largest_force_left_eV_per_angstrom": 0.1, "dopants": {"Al": {"effective_coordination_number": 4.18, "oxygen_bond_angstrom": 1.782, "share_of_its_oxygens_on_Si": 0.45, "share_of_its_oxygens_on_Hf": 0.3}, "P": {"effective_coordination_number": 3.95, "oxygen_bond_angstrom": 1.541, "share_of_its_oxygens_on_Si": 0.0, "share_of_its_oxygens_on_Hf": 0.5}}, "Si_O_Si_bridges": 43, "oxygens_on_one_Si": 10, "O_O_bonds": 0}, "structure_from_the_learned_potentials": {"cell_angstrom": [10.5, 10.5, 29.0], "elements": "Si O O O O Si O Si O O O O O O O O Si O O O O Si Si O Si Si Si Si O O O O O O O O O Si O O O Si Si O O O Si O Si Si Si Si O O Si O O O O O O O Si Si O O Si Si O Si O O O O O O O Hf O O O O O O Hf Hf Hf Hf Hf Hf Hf O O Hf Hf Hf Hf Hf Hf Hf Hf Hf Hf O O O O O Hf O O O Hf O O Hf O O O O O O O O O O O O O Hf O O Hf O O O O O Hf O O O O O Al Al O O P Al O P O Al O O O Al O O O O O O Al O", "tags": "0000011001100101111111111000100010000001101111100111010010010100111111102211121211121211122221211111122122122111212211122212221222112222111221121111111111111111111111", "positions_angstrom": [[9.438, 1.567, 7.369], [3.667, 6.087, 7.528], [10.252, 8.343, 5.748], [7.912, 2.169, 7.522], [0.241, 3.894, 8.65], [1.045, 7.169, 11.293], [6.727, 2.079, 14.458], [0.986, 3.529, 7.276], [6.335, 0.138, 7.283], [10.184, 2.484, 12.67], [5.88, 0.829, 11.698], [3.45, 8.221, 9.052], [4.907, 9.695, 5.391], [8.795, 1.889, 16.141], [9.073, 8.654, 8.248], [3.279, 5.675, 14.373], [2.285, 6.883, 14.11], [8.246, 1.398, 10.972], [1.284, 6.026, 10.146], [3.549, 10.191, 11.884], [2.327, 8.115, 11.174], [6.279, 7.246, 10.687], [9.349, 1.189, 12.137], [3.322, 8.218, 13.535], [10.485, 5.149, 9.641], [6.342, 1.71, 7.638], [2.511, 9.424, 8.461], [1.383, 8.343, 5.952], [7.541, 10.197, 15.468], [2.467, 2.821, 7.399], [5.47, 8.047, 7.332], [5.261, 2.635, 6.822], [1.319, 2.316, 10.614], [9.355, 0.16, 6.588], [1.267, 4.969, 6.602], [10.402, 2.577, 6.513], [9.43, 6.233, 8.988], [3.481, 10.419, 5.803], [10.253, 1.352, 8.763], [1.801, 10.369, 9.536], [5.448, 6.562, 9.459], [2.72, 5.62, 6.282], [4.464, 0.899, 12.428], [10.162, 4.412, 11.058], [6.12, 1.845, 9.263], [5.129, 8.127, 11.496], [3.519, 3.74, 12.872], [7.583, 8.795, 6.003], [6.082, 9.27, 6.468], [6.713, 1.916, 10.79], [3.651, 8.598, 11.895], [9.048, 7.727, 9.577], [2.229, 6.995, 5.518], [10.417, 0.263, 11.304], [9.071, 9.065, 6.659], [2.196, 9.582, 5.233], [3.987, 3.355, 14.436], [1.453, 8.596, 7.558], [3.56, 4.339, 5.615], [7.553, 8.093, 10.116], [3.37, 10.364, 7.443], [10.15, 7.901, 10.813], [4.518, 7.212, 8.34], [3.714, 2.834, 6.302], [8.759, 0.642, 13.545], [1.157, 6.772, 12.905], [8.009, 1.241, 14.884], [0.698, 3.334, 11.74], [3.755, 2.288, 12.151], [0.688, 0.936, 10.025], [6.698, 3.357, 11.423], [3.457, 1.497, 5.372], [0.181, 9.813, 21.741], [3.685, 2.039, 21.949], [0.19, 3.483, 18.056], [1.786, 3.336, 20.155], [5.452, 8.583, 20.176], [7.184, 0.567, 23.329], [5.075, 0.533, 19.324], [7.18, 9.813, 21.742], [4.55, 4.806, 12.293], [5.116, 5.792, 19.296], [2.166, 5.788, 19.353], [5.432, 6.974, 23.76], [7.148, 4.873, 19.653], [3.683, 0.566, 23.328], [8.907, 2.357, 18.116], [6.982, 9.849, 19.574], [2.096, 7.054, 17.524], [1.932, 8.404, 22.225], [8.933, 3.158, 22.245], [8.931, 4.532, 23.714], [1.934, 1.717, 23.765], [8.952, 6.571, 17.595], [5.432, 8.404, 22.225], [0.285, 9.737, 19.598], [1.645, 2.062, 18.462], [5.576, 2.289, 18.202], [5.326, 7.127, 17.642], [3.652, 4.499, 19.657], [3.69, 9.613, 19.664], [7.182, 5.824, 23.339], [3.682, 5.824, 23.339], [5.289, 0.979, 16.586], [8.932, 6.973, 23.76], [5.431, 9.778, 23.692], [4.981, 8.753, 15.756], [1.93, 4.532, 23.714], [5.433, 3.156, 22.246], [8.995, 8.37, 17.058], [7.066, 5.097, 13.894], [1.849, 8.529, 20.131], [0.182, 5.823, 23.338], [7.098, 6.447, 18.28], [3.68, 4.564, 21.76], [0.183, 0.567, 23.328], [7.404, 1.062, 18.604], [2.344, 9.884, 15.494], [0.356, 6.119, 17.832], [0.181, 4.565, 21.758], [5.432, 4.532, 23.713], [7.183, 4.566, 21.759], [8.904, 9.01, 19.96], [0.182, 2.042, 21.949], [8.935, 9.776, 23.693], [1.931, 6.973, 23.758], [3.684, 5.876, 17.0], [3.682, 7.288, 21.943], [0.181, 7.287, 21.941], [8.932, 8.403, 22.225], [9.033, 5.874, 19.604], [10.226, 1.039, 18.996], [1.934, 3.156, 22.245], [8.933, 1.716, 23.767], [7.182, 7.287, 21.942], [7.184, 2.042, 21.95], [3.519, 2.892, 18.347], [5.513, 3.368, 20.083], [0.27, 4.817, 19.6], [5.435, 1.716, 23.767], [1.933, 9.779, 23.693], [3.656, 8.248, 18.158], [6.45, 8.958, 17.834], [3.678, 9.812, 21.74], [6.293, 4.76, 12.282], [5.15, 2.167, 15.203], [10.363, 9.758, 15.348], [5.92, 6.142, 15.765], [1.052, 10.086, 16.26], [3.833, 9.518, 14.738], [7.818, 7.519, 14.662], [7.32, 6.076, 15.007], [1.042, 9.159, 17.549], [6.069, 9.921, 16.431], [1.682, 7.287, 15.549], [7.253, 3.606, 18.117], [1.131, 1.045, 16.722], [4.34, 4.858, 15.608], [5.196, 3.496, 16.478], [1.922, 3.994, 12.577], [6.952, 6.161, 11.582], [8.397, 5.518, 15.961], [4.493, 0.568, 14.069], [8.933, 3.401, 20.084], [8.771, 8.898, 15.444], [2.158, 0.455, 19.475]]}, "structure_after_r2SCAN": {"cell_angstrom": [10.5, 10.5, 29.0], "elements": "Si O O O O Si O Si O O O O O O O O Si O O O O Si Si O Si Si Si Si O O O O O O O O O Si O O O Si Si O O O Si O Si Si Si Si O O Si O O O O O O O Si Si O O Si Si O Si O O O O O O O Hf O O O O O O Hf Hf Hf Hf Hf Hf Hf O O Hf Hf Hf Hf Hf Hf Hf Hf Hf Hf O O O O O Hf O O O Hf O O Hf O O O O O O O O O O O O O Hf O O Hf O O O O O Hf O O O O O Al Al O O P Al O P O Al O O O Al O O O O O O Al O", "tags": "0000011001100101111111111000100010000001101111100111010010010100111111102211121211121211122221211111122122122111212211122212221222112222111221121111111111111111111111", "positions_angstrom": [[9.438, 1.567, 7.369], [3.667, 6.087, 7.528], [10.252, 8.343, 5.748], [7.912, 2.169, 7.522], [0.241, 3.894, 8.65], [0.931, 7.113, 11.258], [6.366, 1.958, 14.396], [0.986, 3.529, 7.276], [6.335, 0.138, 7.283], [9.999, 2.409, 12.661], [5.717, 0.766, 11.658], [3.45, 8.221, 9.052], [4.907, 9.695, 5.391], [8.377, 1.698, 16.096], [9.073, 8.654, 8.248], [3.065, 5.626, 14.32], [2.057, 6.807, 14.045], [8.105, 1.335, 10.927], [1.201, 5.928, 10.183], [3.43, 10.073, 11.767], [2.246, 7.988, 11.102], [6.221, 7.168, 10.713], [9.175, 1.113, 12.113], [3.083, 8.133, 13.461], [10.407, 5.1, 9.644], [6.342, 1.71, 7.638], [2.511, 9.424, 8.461], [1.383, 8.343, 5.952], [7.137, 10.047, 15.355], [2.467, 2.821, 7.399], [5.47, 8.047, 7.332], [5.261, 2.635, 6.822], [1.194, 2.248, 10.658], [9.355, 0.16, 6.588], [1.267, 4.969, 6.602], [10.402, 2.577, 6.513], [9.43, 6.233, 8.988], [3.481, 10.419, 5.803], [10.253, 1.352, 8.763], [1.753, 10.332, 9.546], [5.419, 6.515, 9.457], [2.72, 5.62, 6.282], [4.272, 0.816, 12.335], [9.984, 4.334, 11.017], [6.046, 1.849, 9.248], [5.047, 8.027, 11.523], [3.322, 3.65, 12.747], [7.583, 8.795, 6.003], [6.082, 9.27, 6.468], [6.577, 1.869, 10.79], [3.544, 8.482, 11.844], [8.995, 7.708, 9.556], [2.229, 6.995, 5.518], [10.274, 0.2, 11.294], [9.071, 9.065, 6.659], [2.196, 9.582, 5.233], [3.723, 3.27, 14.315], [1.453, 8.596, 7.558], [3.56, 4.339, 5.615], [7.497, 8.004, 10.124], [3.37, 10.364, 7.443], [10.08, 7.902, 10.787], [4.518, 7.212, 8.34], [3.714, 2.834, 6.302], [8.48, 0.587, 13.486], [0.949, 6.704, 12.849], [7.634, 1.092, 14.797], [0.504, 3.266, 11.727], [3.568, 2.203, 12.023], [0.61, 0.866, 10.043], [6.549, 3.277, 11.494], [3.457, 1.497, 5.372], [-0.412, 9.547, 21.636], [3.092, 1.773, 21.844], [-0.357, 3.277, 17.988], [1.224, 3.102, 20.065], [4.866, 8.334, 20.053], [6.591, 0.301, 23.225], [4.505, 0.281, 19.213], [6.586, 9.547, 21.638], [4.35, 4.731, 12.196], [4.578, 5.538, 19.278], [1.623, 5.545, 19.28], [4.838, 6.708, 23.656], [6.608, 4.63, 19.585], [3.09, 0.299, 23.223], [8.354, 2.155, 18.055], [6.402, 9.628, 19.488], [1.591, 6.847, 17.43], [1.339, 8.138, 22.12], [8.339, 2.891, 22.14], [8.337, 4.265, 23.609], [1.34, 1.451, 23.66], [8.423, 6.615, 17.756], [4.839, 8.138, 22.12], [-0.3, 9.484, 19.456], [1.081, 1.833, 18.379], [5.034, 2.058, 18.121], [4.801, 6.924, 17.683], [3.094, 4.247, 19.547], [3.095, 9.402, 19.57], [6.588, 5.557, 23.235], [3.088, 5.558, 23.234], [4.888, 0.79, 16.478], [8.338, 6.707, 23.655], [4.837, 9.512, 23.587], [4.532, 8.627, 15.666], [1.337, 4.265, 23.609], [4.84, 2.89, 22.141], [8.591, 8.404, 17.128], [6.724, 4.978, 13.985], [1.255, 8.277, 20.005], [-0.412, 5.557, 23.233], [6.57, 6.304, 18.359], [3.087, 4.298, 21.655], [-0.41, 0.301, 23.223], [6.857, 0.841, 18.546], [1.916, 9.779, 15.317], [-0.201, 6.008, 17.802], [-0.412, 4.299, 21.654], [4.838, 4.266, 23.609], [6.589, 4.3, 21.654], [8.324, 8.698, 19.863], [-0.411, 1.776, 21.845], [8.342, 9.51, 23.588], [1.338, 6.707, 23.654], [3.199, 5.638, 16.985], [3.089, 7.021, 21.838], [-0.412, 7.021, 21.837], [8.339, 8.136, 22.12], [8.504, 5.644, 19.625], [9.663, 0.795, 18.883], [1.341, 2.89, 22.14], [8.34, 1.45, 23.662], [6.588, 7.02, 21.837], [6.591, 1.775, 21.846], [2.956, 2.629, 18.252], [4.934, 3.11, 19.996], [-0.26, 4.612, 19.51], [4.842, 1.45, 23.662], [1.34, 9.512, 23.589], [3.122, 8.046, 18.066], [5.976, 8.746, 17.738], [3.084, 9.546, 21.635], [6.094, 4.697, 12.3], [4.78, 2.022, 15.119], [9.958, 9.537, 15.22], [5.494, 5.977, 15.833], [0.641, 9.901, 16.125], [3.455, 9.463, 14.647], [7.391, 7.388, 14.754], [6.917, 5.946, 15.118], [0.657, 8.978, 17.408], [5.664, 9.73, 16.328], [1.36, 7.149, 15.461], [6.695, 3.392, 18.037], [0.663, 0.851, 16.619], [3.959, 4.711, 15.566], [4.689, 3.294, 16.45], [1.726, 3.94, 12.547], [6.844, 6.08, 11.645], [7.963, 5.462, 16.138], [4.156, 0.499, 13.981], [8.343, 3.15, 20.003], [8.368, 8.76, 15.454], [1.557, 0.231, 19.431]]}, "run_times": ["melt and quench of 2 cells with the learned potential PET-MAD, 64 runs (166 atoms): 2,057 to 5,194 s each on 4 vCPUs (AMD EPYC, Intel Xeon).", "r²SCAN relaxation, 127 runs (166 atoms): 99 to 726 s each on 16 vCPUs (AMD EPYC, Intel Xeon).", "HSE06 single point, 4 runs (166 atoms): 439 to 823 s each on 16 vCPUs (AMD EPYC, Intel Xeon)."]}